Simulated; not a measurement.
{"material": "TiB on InP(001)", "family": "metallic compounds on III–V and II–VI semiconductors", "design": {"semiconductor": "InP", "face": "(001)", "contact": "TiB"}, "name": "TiB on InP(001)", "semiconductor": "InP", "semiconductor_face": "(001)", "contact": "TiB", "contact_structure": "relaxed from COD 9008946", "contact_space_group": "Pnma", "spin": "none, so any magnetic order is left out", "terminating_element": null, "segregated_element": null, "method": "Periodic cells of alternating semiconductor and contact, each with two interfaces and its own orientation of the contact, which takes the strain. The learned potential PET-MAD chose each cell's endings and arrangement. Our DFT code then relaxed all but the semiconductor's middle in r²SCAN (PAW, 480 eV). A barrier joins r²SCAN's Fermi level to the bulk's HSE06 band edges through the electrostatic potential in that middle, with spin–orbit coupling in the valence edge. It and the interface energy are means of the cell's two interfaces. The interface energy is against the bulk semiconductor and the strained contact, whose strain energy is the learned potential's, at the chemical potentials given, which are in the middle of any range that is left free, and against the pure element for any added atoms. That with no reservoir has each cell at the potentials that favour it least, of those that the two crystals allow. A relaxation has settled once its forces are under 0.12 eV/Å and the next step promises under 0.03 eV, or once they are under 0.35 eV/Å and two steps have gained under 0.03 eV.", "check_against_measurements": {"summary": "This method failed its comparison with measurements on such contacts. Against 47 published barriers of cleanly laid contacts on III–V crystals, nearly all pure metals and two on an antimony-covered face, it was 0.30 eV off (root mean square), and 0.19 eV too low on average. The difference between two contacts on one crystal was 0.22 eV off, which is worse than the 0.17 eV of predicting none, though the difference between two semiconductors under one metal did beat that. These compounds, the ordered alloys and interface energies are unchecked. So these values are this method's, and aren't known to be a real contact's.", "properties": {}}, "notes": ["with one cell, the barrier is that of the arrangement found, and another search could give a different one", "every interface is clean and at 0 K; the search lets the outer 3 to 4 Å of each crystal mix, which for a reactive metal can take up most or all of the contact, as that may be only 11 Å thick", "the search is short and can miss the lowest arrangement, and the barriers have no image lowering or band bending", "the k-mesh is shifted to leave out the zone's centre, so states at a band's very edge aren't sampled; a negative barrier means that the Fermi level lies in the band, and its size is rough", "VASP supplied the band edges' small steps from the k-mesh to the true extrema, and the spin–orbit shift"], "caution": "Some of these results are doubtful; see the notes after them.", "electron_barrier_eV": 0.55, "hole_barrier_eV": 0.78, "hse06_band_gap_eV": 1.34, "interface_energy_J_per_m2": 0.67, "interface_energy_with_no_reservoir_J_per_m2": 1.98, "values_are": "means over the cells", "cells_without_a_result": 0, "barrier_standard_error_eV": 0.14, "barrier_standard_error_is": "from the 0.14 eV by which such a contact's cells usually scatter", "chemical_potentials_against_the_elements_eV": {"In": -0.38, "P": -0.38, "Ti": -0.9, "B": -0.9}, "cells": [{"contact_face": "(100)", "contact_strains_percent": [2.4, 2.1], "area_angstrom2": 87.1, "formula": "B60In40P49Ti72", "electron_barrier_eV": 0.55, "hole_barrier_eV": 0.78, "interface_energy_J_per_m2": 0.67, "rough_electron_barriers_at_the_semiconductors_upper_and_lower_faces_from_the_field_in_its_middle_eV": [0.48, 0.63], "k_mesh": [4, 4, 1], "largest_force_eV_per_angstrom": 0.063, "relaxation_settled": true, "thickest_mixed_layer_angstrom": 0.0, "contact_atoms": 132, "contact_atoms_over_3.6_angstrom_from_the_semiconductors": 95, "structure_from_the_learned_potential": {"lattice_angstrom": [[4.174, 8.349, 0.0], [-8.349, 4.174, 0.0], [-5.276, -1.317, 42.669]], "species": ["Ti", "Ti", "Ti", "Ti", "Ti", "Ti", "B", "B", "B", "B", "B", "B", "B", "B", "B", "B", "B", "B", "Ti", "Ti", "Ti", "Ti", "Ti", "Ti", "Ti", "Ti", "Ti", "Ti", "Ti", "Ti", "P", "P", "P", "P", "P", "P", "P", "In", "In", "In", "In", "In", "P", "P", "P", "P", "P", "In", "In", "In", "In", "In", "P", "P", "P", "P", "P", "In", "In", "In", "In", "In", "P", "P", "P", "P", "P", "In", "In", "In", "In", "In", "P", "P", "P", "P", "P", "In", "In", "In", "In", "In", "P", "P", "P", "P", "P", "In", "In", "In", "In", "In", "P", "P", "P", "P", "P", "In", "In", "In", "In", "In", "P", "P", "P", "P", "P", "In", "In", "In", "In", "In", "P", "P", "P", "P", "P", "P", "P", "Ti", "Ti", "Ti", "Ti", "Ti", "Ti", "Ti", "Ti", "Ti", "Ti", "Ti", "Ti", "B", "B", "B", "B", "B", "B", "B", "B", "B", "B", "B", "B", "Ti", "Ti", "Ti", "Ti", "Ti", "Ti", "Ti", "Ti", "Ti", "Ti", "Ti", "Ti", "B", "B", "B", "B", "B", "B", "B", "B", "B", "B", "B", "B", "Ti", "Ti", "Ti", "Ti", "Ti", "Ti", "Ti", "Ti", "Ti", "Ti", "Ti", "Ti", "B", "B", "B", "B", "B", "B", "B", "B", "B", "B", "B", "B", "Ti", "Ti", "Ti", "Ti", "Ti", "Ti", "Ti", "Ti", "Ti", "Ti", "Ti", "Ti", "B", "B", "B", "B", "B", "B", "B", "B", "B", "B", "B", "B", "Ti", "Ti", "Ti", "Ti", "Ti", "Ti"], "cartesian_positions_angstrom": [[-3.26, 6.813, -16.375], [-6.05, 8.215, -16.37], [-0.476, 5.425, -16.364], [-3.969, 12.368, -16.357], [1.597, 9.582, -16.352], [-1.182, 10.964, -16.349], [-4.375, 4.581, -15.501], [-1.588, 3.189, -15.492], [-7.157, 5.976, -15.489], [-5.07, 10.168, -15.429], [0.486, 7.378, -15.419], [-2.295, 8.768, -15.423], [-3.378, 3.086, -15.098], [-4.102, 8.647, -15.074], [-6.176, 4.482, -15.08], [-0.597, 1.692, -15.07], [-1.298, 7.252, -15.042], [1.479, 5.881, -15.017], [-5.146, 6.471, -14.369], [-2.395, 5.072, -14.353], [0.413, 3.697, -14.336], [-3.09, 10.666, -14.301], [2.486, 7.89, -14.27], [-0.339, 9.273, -14.265], [-4.786, 3.707, -13.403], [-2.806, 7.739, -13.374], [-2.046, 2.307, -13.358], [-7.579, 5.139, -13.351], [-5.505, 9.293, -13.275], [-0.002, 6.426, -13.225], [-6.452, 7.184, -12.494], [-1.004, 4.296, -12.5], [-3.847, 5.719, -12.398], [0.978, 8.5, -12.383], [-4.434, 11.5, -12.307], [-3.33, 9.633, -11.993], [-3.971, 2.065, -11.732], [-1.801, 6.317, -10.652], [1.736, 6.229, -10.627], [-1.586, 2.15, -10.208], [-6.994, 6.324, -10.146], [-1.849, 10.32, -10.025], [2.082, 8.266, -8.945], [-2.077, 4.318, -8.926], [-6.26, 4.207, -8.891], [2.018, 4.252, -8.845], [-2.025, 8.173, -8.764], [0.086, 8.341, -7.353], [-4.139, 4.227, -7.426], [-4.213, 8.326, -7.412], [-0.041, -0.072, -7.406], [-0.044, 4.23, -7.346], [-4.165, 2.121, -5.934], [-4.181, 6.268, -5.899], [-4.172, 10.4, -5.904], [-0.011, 2.065, -5.941], [0.008, 6.281, -5.854], [2.087, 6.262, -4.428], [-2.087, 2.087, -4.428], [-2.087, 6.262, -4.428], [-2.087, 10.436, -4.428], [-6.262, 6.262, -4.428], [2.087, 8.349, -2.952], [-2.087, 4.174, -2.952], [-2.087, 8.349, -2.952], [-6.262, 4.174, -2.952], [2.087, 4.174, -2.952], [-4.174, 8.349, -1.476], [0.0, 0.0, -1.476], [0.0, 4.174, -1.476], [0.0, 8.349, -1.476], [-4.174, 4.174, -1.476], [-4.174, 10.436, 0.0], [0.0, 2.087, 0.0], [0.0, 6.262, 0.0], [-4.174, 2.087, 0.0], [-4.174, 6.262, 0.0], [-2.087, 6.262, 1.476], [-2.087, 10.436, 1.476], [-6.262, 6.262, 1.476], [2.087, 6.262, 1.476], [-2.087, 2.087, 1.476], [-2.087, 8.349, 2.952], [-6.262, 4.174, 2.952], [2.087, 4.174, 2.952], [2.087, 8.349, 2.952], [-2.087, 4.174, 2.952], [0.0, 4.174, 4.428], [0.0, 8.349, 4.428], [-4.174, 4.174, 4.428], [-4.174, 8.349, 4.428], [0.0, 0.0, 4.428], [0.038, 6.264, 5.902], [-4.182, 2.083, 5.907], [-4.155, 6.263, 5.929], [-4.178, 10.434, 5.923], [-0.047, 2.086, 5.88], [-6.316, 6.273, 7.32], [2.097, 6.326, 7.434], [-2.108, 2.086, 7.396], [-2.023, 6.278, 7.389], [-2.088, 10.338, 7.391], [-6.233, 4.139, 8.772], [-6.227, 8.343, 8.827], [2.017, 8.416, 8.926], [-2.075, 4.178, 8.884], [-2.026, 8.311, 8.967], [-4.117, 12.391, 10.255], [-4.157, 7.562, 10.244], [-4.205, 4.681, 10.217], [0.057, 4.232, 10.295], [-0.022, 8.578, 10.695], [2.61, 6.589, 11.668], [0.46, 1.983, 11.882], [0.25, 6.064, 12.344], [-1.714, 1.899, 12.351], [-4.904, 8.875, 12.364], [-4.576, 3.41, 12.429], [-2.308, 7.528, 12.513], [1.499, 8.175, 13.296], [-1.236, 9.593, 13.329], [-3.39, 5.486, 13.337], [-0.542, 3.981, 13.343], [-6.115, 6.921, 13.413], [-4.023, 11.069, 13.423], [1.868, 5.446, 14.245], [-2.996, 2.693, 14.286], [-0.217, 1.273, 14.322], [-0.922, 6.81, 14.358], [-5.806, 4.086, 14.37], [-3.69, 8.256, 14.387], [-2.004, 4.669, 15.056], [0.089, 8.834, 15.059], [-2.681, 10.238, 15.085], [-4.779, 6.074, 15.092], [2.864, 7.456, 15.094], [0.779, 3.29, 15.105], [1.078, 7.327, 15.458], [-6.584, 5.967, 15.469], [-3.806, 4.559, 15.473], [-1.019, 3.153, 15.474], [-4.5, 10.131, 15.486], [-1.697, 8.74, 15.489], [2.05, 9.299, 16.369], [-0.722, 10.689, 16.371], [-0.031, 5.119, 16.373], [-5.608, 7.923, 16.377], [-3.514, 12.089, 16.38], [-2.82, 6.502, 16.393], [0.311, 2.348, 17.256], [2.398, 6.521, 17.25], [-2.471, 3.731, 17.247], [-0.376, 7.906, 17.25], [-5.253, 5.129, 17.258], [-3.161, 9.302, 17.26], [-0.67, 0.379, 18.149], [1.42, 4.556, 18.15], [-3.45, 1.768, 18.145], [-1.362, 5.943, 18.152], [-6.231, 3.16, 18.151], [-4.146, 7.339, 18.154], [-1.654, 1.887, 18.502], [0.434, 6.061, 18.502], [-4.436, 3.277, 18.5], [-2.346, 7.454, 18.504], [-7.218, 4.671, 18.501], [-5.131, 8.846, 18.505], [1.54, 8.27, 19.393], [-0.548, 4.096, 19.396], [-1.242, 9.661, 19.395], [-3.33, 5.486, 19.394], [-4.026, 11.054, 19.395], [-6.114, 6.879, 19.396], [-0.199, 1.315, 20.274], [1.888, 5.488, 20.275], [-2.982, 2.706, 20.273], [-0.894, 6.879, 20.275], [-5.764, 4.098, 20.274], [-3.677, 8.272, 20.276], [2.871, 7.452, 21.163], [0.783, 3.277, 21.166], [0.088, 8.843, 21.163], [-2.0, 4.669, 21.165], [-2.695, 10.235, 21.164], [-4.782, 6.061, 21.165], [-1.014, 3.163, 21.523], [1.074, 7.338, 21.521], [-3.796, 4.555, 21.523], [-1.708, 8.729, 21.522], [-6.579, 5.947, 21.524], [-4.492, 10.121, 21.521], [2.056, 9.3, 22.409], [-0.032, 5.123, 22.415], [-0.726, 10.692, 22.41], [-2.815, 6.516, 22.415], [-3.509, 12.083, 22.41], [-5.598, 7.907, 22.415], [0.319, 2.347, 23.296], [2.402, 6.513, 23.29], [-2.465, 3.739, 23.296], [-0.38, 7.906, 23.291], [-5.246, 5.13, 23.297], [-3.163, 9.296, 23.29], [-0.663, 0.379, 24.178], [1.421, 4.548, 24.19], [-3.447, 1.771, 24.18], [-1.364, 5.94, 24.189], [-6.227, 3.163, 24.18], [-4.146, 7.33, 24.191], [-1.652, 1.886, 24.531], [0.437, 6.058, 24.54], [-4.432, 3.28, 24.536], [-2.348, 7.449, 24.541], [-7.213, 4.669, 24.533], [-5.13, 8.839, 24.541], [1.542, 8.267, 25.418], [-0.548, 4.098, 25.444], [-1.24, 9.658, 25.422], [-3.329, 5.492, 25.457], [-4.02, 11.048, 25.414], [-6.11, 6.879, 25.455]]}, "structure_relaxed_in_r2scan": {"lattice_angstrom": [[4.174, 8.349, 0.0], [-8.349, 4.174, 0.0], [-5.276, -1.312, 42.692]], "species": ["Ti", "Ti", "Ti", "Ti", "Ti", "Ti", "B", "B", "B", "B", "B", "B", "B", "B", "B", "B", "B", "B", "Ti", "Ti", "Ti", "Ti", "Ti", "Ti", "Ti", "Ti", "Ti", "Ti", "Ti", "Ti", "P", "P", "P", "P", "P", "P", "P", "In", "In", "In", "In", "In", "P", "P", "P", "P", "P", "In", "In", "In", "In", "In", "P", "P", "P", "P", "P", "In", "In", "In", "In", "In", "P", "P", "P", "P", "P", "In", "In", "In", "In", "In", "P", "P", "P", "P", "P", "In", "In", "In", "In", "In", "P", "P", "P", "P", "P", "In", "In", "In", "In", "In", "P", "P", "P", "P", "P", "In", "In", "In", "In", "In", "P", "P", "P", "P", "P", "In", "In", "In", "In", "In", "P", "P", "P", "P", "P", "P", "P", "Ti", "Ti", "Ti", "Ti", "Ti", "Ti", "Ti", "Ti", "Ti", "Ti", "Ti", "Ti", "B", "B", "B", "B", "B", "B", "B", "B", "B", "B", "B", "B", "Ti", "Ti", "Ti", "Ti", "Ti", "Ti", "Ti", "Ti", "Ti", "Ti", "Ti", "Ti", "B", "B", "B", "B", "B", "B", "B", "B", "B", "B", "B", "B", "Ti", "Ti", "Ti", "Ti", "Ti", "Ti", "Ti", "Ti", "Ti", "Ti", "Ti", "Ti", "B", "B", "B", "B", "B", "B", "B", "B", "B", "B", "B", "B", "Ti", "Ti", "Ti", "Ti", "Ti", "Ti", "Ti", "Ti", "Ti", "Ti", "Ti", "Ti", "B", "B", "B", "B", "B", "B", "B", "B", "B", "B", "B", "B", "Ti", "Ti", "Ti", "Ti", "Ti", "Ti"], "cartesian_positions_angstrom": [[-3.275, 6.794, -16.38], [-6.056, 8.196, -16.374], [-0.485, 5.412, -16.379], [-3.977, 12.362, -16.372], [1.593, 9.571, -16.368], [-1.193, 10.952, -16.362], [-4.384, 4.574, -15.511], [-1.601, 3.183, -15.515], [-7.166, 5.967, -15.508], [-5.074, 10.154, -15.437], [0.482, 7.37, -15.42], [-2.3, 8.76, -15.433], [-3.388, 3.076, -15.11], [-4.099, 8.637, -15.072], [-6.187, 4.47, -15.098], [-0.608, 1.69, -15.097], [-1.295, 7.244, -15.042], [1.476, 5.875, -15.02], [-5.16, 6.469, -14.352], [-2.388, 5.061, -14.348], [0.405, 3.711, -14.351], [-3.084, 10.671, -14.304], [2.478, 7.882, -14.267], [-0.342, 9.277, -14.268], [-4.783, 3.719, -13.395], [-2.796, 7.738, -13.354], [-2.046, 2.32, -13.373], [-7.58, 5.162, -13.367], [-5.501, 9.292, -13.275], [0.013, 6.408, -13.207], [-6.513, 7.214, -12.515], [-0.985, 4.257, -12.489], [-3.828, 5.704, -12.442], [0.959, 8.513, -12.372], [-4.394, 11.512, -12.298], [-3.268, 9.646, -11.988], [-3.954, 2.086, -11.692], [-1.774, 6.355, -10.656], [1.728, 6.21, -10.594], [-1.613, 2.19, -10.175], [-7.05, 6.319, -10.158], [-1.831, 10.325, -9.98], [2.077, 8.273, -8.952], [-2.073, 4.366, -8.909], [-6.252, 4.217, -8.886], [2.033, 4.223, -8.85], [-2.029, 8.179, -8.739], [0.09, 8.34, -7.342], [-4.133, 4.236, -7.413], [-4.212, 8.321, -7.392], [-0.041, -0.066, -7.411], [-0.031, 4.235, -7.344], [-4.165, 2.124, -5.929], [-4.182, 6.266, -5.884], [-4.173, 10.408, -5.904], [-0.011, 2.07, -5.941], [0.009, 6.282, -5.847], [2.087, 6.262, -4.428], [-2.087, 2.087, -4.428], [-2.087, 6.262, -4.428], [-2.087, 10.436, -4.428], [-6.262, 6.262, -4.428], [2.087, 8.349, -2.952], [-2.087, 4.174, -2.952], [-2.087, 8.349, -2.952], [-6.262, 4.174, -2.952], [2.087, 4.174, -2.952], [-4.174, 8.349, -1.476], [0.0, 0.0, -1.476], [0.0, 4.174, -1.476], [0.0, 8.349, -1.476], [-4.174, 4.174, -1.476], [-4.174, 10.436, 0.0], [0.0, 2.087, 0.0], [0.0, 6.262, 0.0], [-4.174, 2.087, 0.0], [-4.174, 6.262, 0.0], [-2.087, 6.262, 1.476], [-2.087, 10.436, 1.476], [-6.262, 6.262, 1.476], [2.087, 6.262, 1.476], [-2.087, 2.087, 1.476], [-2.087, 8.349, 2.952], [-6.262, 4.174, 2.952], [2.087, 4.174, 2.952], [2.087, 8.349, 2.952], [-2.087, 4.174, 2.952], [0.0, 4.174, 4.428], [0.0, 8.349, 4.428], [-4.174, 4.174, 4.428], [-4.174, 8.349, 4.428], [0.0, 0.0, 4.428], [0.043, 6.263, 5.894], [-4.17, 2.081, 5.905], [-4.15, 6.262, 5.924], [-4.181, 10.437, 5.911], [-0.053, 2.087, 5.883], [-6.315, 6.276, 7.31], [2.099, 6.325, 7.421], [-2.105, 2.077, 7.412], [-2.014, 6.266, 7.38], [-2.087, 10.343, 7.364], [-6.23, 4.141, 8.752], [-6.227, 8.346, 8.819], [2.026, 8.396, 8.94], [-2.065, 4.18, 8.896], [-2.022, 8.317, 8.929], [-4.095, 12.38, 10.253], [-4.146, 7.578, 10.209], [-4.22, 4.707, 10.208], [0.074, 4.194, 10.306], [-0.046, 8.566, 10.666], [2.577, 6.568, 11.668], [0.474, 1.95, 11.876], [0.226, 6.043, 12.322], [-1.72, 1.866, 12.34], [-4.933, 8.835, 12.352], [-4.569, 3.422, 12.408], [-2.309, 7.562, 12.512], [1.459, 8.184, 13.307], [-1.239, 9.601, 13.326], [-3.394, 5.496, 13.339], [-0.55, 3.973, 13.33], [-6.086, 6.872, 13.395], [-4.023, 11.062, 13.402], [1.862, 5.456, 14.208], [-3.001, 2.688, 14.289], [-0.224, 1.269, 14.307], [-0.919, 6.809, 14.349], [-5.81, 4.088, 14.36], [-3.682, 8.269, 14.374], [-2.001, 4.668, 15.061], [0.089, 8.845, 15.074], [-2.676, 10.255, 15.089], [-4.776, 6.07, 15.107], [2.865, 7.473, 15.094], [0.793, 3.29, 15.097], [1.078, 7.333, 15.468], [-6.579, 5.968, 15.484], [-3.801, 4.562, 15.478], [-1.014, 3.157, 15.476], [-4.498, 10.144, 15.477], [-1.697, 8.75, 15.494], [2.049, 9.307, 16.379], [-0.718, 10.7, 16.385], [-0.027, 5.133, 16.373], [-5.595, 7.933, 16.379], [-3.512, 12.099, 16.379], [-2.817, 6.515, 16.392], [0.319, 2.359, 17.258], [2.4, 6.529, 17.251], [-2.464, 3.741, 17.249], [-0.371, 7.918, 17.256], [-5.249, 5.14, 17.258], [-3.16, 9.313, 17.26], [-0.669, 0.384, 18.145], [1.42, 4.557, 18.144], [-3.448, 1.773, 18.144], [-1.36, 5.945, 18.146], [-6.232, 3.168, 18.144], [-4.146, 7.342, 18.147], [-1.653, 1.891, 18.509], [0.434, 6.064, 18.51], [-4.433, 3.283, 18.51], [-2.346, 7.457, 18.51], [-7.218, 4.676, 18.511], [-5.13, 8.849, 18.509], [1.534, 8.26, 19.394], [-0.551, 4.088, 19.396], [-1.25, 9.655, 19.394], [-3.338, 5.483, 19.396], [-4.032, 11.045, 19.392], [-6.12, 6.873, 19.398], [-0.203, 1.309, 20.277], [1.884, 5.482, 20.278], [-2.989, 2.699, 20.278], [-0.902, 6.874, 20.277], [-5.77, 4.09, 20.278], [-3.682, 8.265, 20.28], [2.869, 7.451, 21.168], [0.781, 3.278, 21.171], [0.086, 8.842, 21.167], [-2.002, 4.668, 21.168], [-2.697, 10.235, 21.167], [-4.786, 6.061, 21.17], [-1.015, 3.162, 21.531], [1.073, 7.336, 21.529], [-3.798, 4.555, 21.533], [-1.71, 8.73, 21.529], [-6.582, 5.946, 21.532], [-4.493, 10.122, 21.528], [2.058, 9.31, 22.419], [-0.03, 5.13, 22.424], [-0.724, 10.704, 22.42], [-2.815, 6.525, 22.425], [-3.506, 12.092, 22.418], [-5.597, 7.914, 22.426], [0.318, 2.354, 23.306], [2.404, 6.521, 23.299], [-2.46, 3.744, 23.304], [-0.378, 7.915, 23.3], [-5.249, 5.14, 23.306], [-3.161, 9.305, 23.298], [-0.667, 0.379, 24.186], [1.414, 4.545, 24.197], [-3.449, 1.774, 24.186], [-1.369, 5.939, 24.195], [-6.231, 3.165, 24.183], [-4.149, 7.328, 24.196], [-1.654, 1.887, 24.55], [0.432, 6.058, 24.556], [-4.434, 3.279, 24.551], [-2.352, 7.448, 24.555], [-7.219, 4.669, 24.551], [-5.136, 8.837, 24.558], [1.536, 8.262, 25.424], [-0.552, 4.09, 25.46], [-1.25, 9.656, 25.425], [-3.34, 5.485, 25.473], [-4.03, 11.043, 25.42], [-6.118, 6.872, 25.47]]}}], "notes_on_the_results": {"notes": ["in cell 1 the two interfaces together are rich in the semiconductor's anions, as the search could choose among a face's endings and add atoms; a real contact with fewer to draw on could have another barrier", "the search could add or remove atoms at the chemical potentials given, as if from a reservoir, and the interface energy includes what that gained; had the two crystals been their only source, with pure elements left over, the same cells would give 1.98 J/m², or less if those elements reacted in turn"]}, "run_times": ["structure search with the learned potential PET-MAD, 5 runs (141 to 221 atoms): 821 to 1,492 s each on 16 vCPUs (AMD EPYC).", "r²SCAN relaxation in our DFT code (221 atoms): 304 s on 16 vCPUs (AMD EPYC).", "r²SCAN single point in our DFT code (221 atoms): 508 s on 60 vCPUs (AMD EPYC)."]}